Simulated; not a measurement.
{"formula": "Ti2MoMn3", "space_group": "P4/mmm", "property": "magnetocrystalline anisotropy and orbital moments", "method": {"name": "r²SCAN with spin–orbit coupling, in the projected form, by second variation, summed by tetrahedra", "program": "dft", "known_error": "On 20 ferromagnetic metals in our tests, given their measured structures and orders, it had the measured easy direction for 16 and the anisotropy constant within a factor of two for 10, but another order can reverse its sign. r²SCAN has no unique form for spins that can tilt. On 60 random magnets with small cells, in the DFT code but with smearing, older PAW data and coarser k-meshes, the spin–orbit part in its multicollinear form, which we trust less, differed from the projected form's by a median of 21%, and had the other sign for 6. In the projected form, second variation came within 10% of self-consistent runs for 56 of the 58 of those that had both."}, "notes": ["The anisotropy is for 0 K, and includes the dipolar energy. We haven't tested the orbital moments against measurements.", "An element's sites are numbered as they come in the structure.", "The remaining notes are on the crystal's structure and ground state.", "r²SCAN can give a metal moments that are too large, or that the real one lacks, and can choose the wrong order."], "values": {"anisotropy_constant_MJ_per_m3": -0.12, "anisotropy_energy_meV_per_magnetic_atom": -0.06, "easy_plane_at_right_angles_to": "c", "direction_is_clear_of_the_k_point_error": true, "spin_magnetisation_T": 0.13, "orbital_moments_μB": {"spins along c": {"Ti": -0.007, "Mo": -0.004, "Mn1": 0.016, "Mn2": 0.007}, "spins along a": {"Ti": -0.008, "Mo": -0.004, "Mn1": 0.016, "Mn2": 0.006}}}, "structure": {"cell": {"a": 2.97, "c": 8.939}, "sites": [["Ti", "2g", 0, 0, 0.3333], ["Mo", "1a", 0, 0, 0], ["Mn", "1d", 0.5, 0.5, 0.5], ["Mn", "2h", 0.5, 0.5, 0.1618]], "relaxed_in": "r²SCAN", "starting_structure": "a calculated one from the Alexandria database"}, "ground_state": {"method": "r²SCAN", "program": "dft", "energy_above_hull_meV_per_atom": null, "magnetic_order": "ferromagnetic"}, "notes_on_the_results": {"notes": ["Spin–orbit coupling is added to the collinear state by second variation. In r²SCAN the spin moments within atomic spheres are Ti −0.41, Mo −0.23, Mn1 1.41, Mn2 0.42 μB. The magnetic atoms are taken to be those of Mn1.", "The spins lie in the plane at right angles to c. Along c they cost 0.060 meV per magnetic atom more, so K = −0.123 MJ/m³, to within about 0.005 from the k-points and how they are summed.", "In meV per magnetic atom, the energy along a less that along c is made of −0.055 from spin–orbit coupling in second variation with smearing, +0.002 from removing the smearing and −0.007 from the dipolar fields between the atoms (without a sample's shape). Half the change in each element's spin–orbit energy is Ti −0.003, Mo −0.024, Mn −0.029. That splits what two elements cause together equally between them, and would add up to the first part if second order were exact.", "Orbital moments are means over a site's atoms, projected on orthogonalised (Löwdin) atomic orbitals, in second variation, and positive where parallel to the atom's spin.", "The anisotropy field 2|K|/M would be 2.46 T, but no field, magnetic hardness or energy product is given as a value where μ₀M is under 0.2 T.", "The dipolar part is summed over the spin density of the run without spin–orbit coupling. It leaves out each atom's field on itself, taking an atom to be all the points that lie nearest to it.", "In its projected form, r²SCAN sees the spin density only along the direction that is being tested, so a tilt of the spins away from that direction has no exchange field.", "The finest k-mesh has 3,888 points. The directions' energies are summed on it by tetrahedra, which have no smearing but converge more slowly with the k-mesh. The density, the spin and orbital moments and the elements' shares have a Gaussian smearing of 0.1 eV. The PAW data and the cutoff, of 528 eV, are the defaults of the DFT code.", "The remaining notes are on the crystal's structure and ground state.", "The energy above the hull isn't given."]}, "run_times": {"this_property": ["r²SCAN single point (6 atoms, 486 k-points, spin-polarised): 28 s on 4 vCPUs (Intel Xeon).", "NumPy and SciPy, dipolar sum over the spin density: 6 s on 4 vCPUs (Intel Xeon).", "r²SCAN single point with force-theorem magnetic anisotropy, continued from the converged state (6 atoms, 486 k-points, 3,888-point k-mesh for the non-self-consistent bands, spin-polarised): 2.3 min on 4 vCPUs (Intel Xeon).", "Together these used 12 vCPU-minutes."]}}